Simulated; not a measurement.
{"step": "H2* → 2 H*", "covered_by": "Cl*, 12 in the cell, or 8.9 a nm²", "face": "Mo₃Si(110)", "about": "Part of a network of reactions for the thermal atomic layer deposition of Mo3Si on itself. The slab was cut from the crystal at rev-vdW-DF2's lattice (a = 4.891 Å), and is 6.7 Å thick, with its lowest 44% of atoms held and Si outermost. In rev-vdW-DF2 it had the lowest surface energy of 15 endings of 5 low-index faces that aren't polar, each in its smallest cell, at chemical potentials midway between those of the film's equilibria with its two neighbouring solids. In rev-vdW-DF2's tests of this slab with Cl, CO and an adatom, a finer k-mesh than the energies' moved an energy of adsorption by up to 0.008 eV (0.5%), a wider cell (where the site was the same) by 0.005 eV (0.3%), and more held layers by 0.05 eV (3.1%), where the percentages are of those energies' mean size.", "method": "Plane-wave PAW DFT in our DFT code. rev-vdW-DF2 made the structures and vibrations, from starts that learned potentials proposed, and r²SCAN+rVV10, optB88-vdW and RPBE are single points on those structures. optB88-vdW is close kin to rev-vdW-DF2, so their agreement shows little. RPBE has no dispersion, so it binds large fragments too weakly, to the slab and to each other. A star marks what is adsorbed. Energies are electronic, with no zero-point energy unless they say so. PET-MAD ran with D3 dispersion. The slab is Mo48Si24, with its lowest 32 atoms held, in a cell of 1.35 nm² by 22.5 Å, with a dipole correction. Its k-mesh is 2×2 shifted for structures and 3×3 shifted for energies, which are extrapolated from a Gaussian smearing of 0.2 eV. Each energy had a search for lower electronic states. rev-vdW-DF2's also tested for a magnet, and the other methods have spin only where it found one. In a bond or a structure the slab's atoms are marked (s) and the layer's (l), and z is from the slab's highest atom under the layer alone. Atoms count as bonded within 1.22 times the sum of their covalent radii plus 0.1 Å, and hollows of different stacking aren't told apart. Wavenumbers are with the slab held still, so by the reduced mass the stretch of a bond to one of its atoms is too low, by up to about half where that atom is much the lighter. The layer is held still too, so the stretch of a heavy atom's bond to one of its light atoms can be several times too low. The layer's copies are spectators, and whatever the equation names is added to them. Every structure has that same count, which stay whole on the slab but are arranged anew, and its energy is taken against the layer alone, as its own search arranged it, which needn't be the lowest way. What is added can squeeze the spectators into the rest of a small cell, which can cost more than on a wide face at this coverage. Only a metal atom that is added, bare or in a complex, may bond to spectators, and not if one of its ligands is their like. Any other bond to one counts as another species, and so as another step. Whether such a layer would form, or last at a process's temperature, isn't tested here. Each reactant and product is at its lowest found, in a cell of its own with the whole layer. But H2* was sought by landing the free molecule, so a lower form may lie behind a barrier. A path may pass through such a form, and the values still count from the given one.", "the_layer_alone_in_rev-vdW-DF2": {"copies_by_their_bonds": {"Cl to 1 Mo": 4, "Cl to 1 Si": 4, "Cl to 1 Mo and 1 Si": 4}}, "search": "The learned potential PET-MAD began 18 scans and 40 guesses with the bonds half made, tried tops in 64 further arrangements of the spectators, and refined the lowest. DFT tried 3 of its lowest paths, and a lower one may exist. Moves between sites, of the spectators too, are taken to be faster than the step.", "known_errors": ["Against 15 barriers of small molecules on Ru, Rh, Ir and NiAl, derived from measurements (three are those of functionals that match molecular beams, one of them RPBE), the mean absolute error was 0.41 eV (46% of the mean size) in rev-vdW-DF2, 0.50 (55%) in r²SCAN+rVV10, 0.35 (39%) in optB88-vdW and 0.16 (18%) in RPBE. On average rev-vdW-DF2 put the 7 from the gas 0.56 eV (77%) too low, the 5 splittings on the surface 0.29 eV (31%) too low and the 3 recombinations 0.28 eV (22%) too high. In rev-vdW-DF2, 29 differences between them of over 0.2 eV (0.87 on average) were 58% off, and 86% had the right sign. So rev-vdW-DF2 missed our pass mark (0.2 eV and 25%, with differences under 50% off and 85% right in sign). RPBE met it. Trends between faces are barely tested. No measured case had a halogen, a precursor or a large ligand, or was on Mo or a silicide.", "That check is of clean faces. Among spectators only two values were checked, water's binding among O on Ru and CO's barrier to burning among O on Rh (with 0.44 of a layer, against the measured 0.5), and the mean absolute error was 0.18 eV (20% of the mean size) in rev-vdW-DF2, 0.33 (37%) in r²SCAN+rVV10, 0.18 (21%) in optB88-vdW and 0.27 (30%) in RPBE. These are too few for a pass.", "A lower arrangement may exist. A fragment that is no step's reactant has seldom had such a start.", "Of 161 random states and tops on covered faces, a search twice as long from another seed found one lower by over 0.1 eV for 29 (18%), by 1.12 eV at most, and only a higher one for 25. It found one for 1 of the 2 that had none.", "In 14 random cases with no spin in the narrower cells, VASP's r²SCAN+rVV10 gave the saddles' heights over their two ends within 0.008 eV of this program's on average (1.0% of their mean size), and 0.04 eV at worst."], "outcome": "The top is a saddle that was converged on DFT's forces, with a negative curvature along its mode. DFT relaxations from its two sides gave the structures before and after it. Those could stop at 0.05 eV/Å, so either may be a shelf and no true minimum. The saddle's mode hardly changes the reacting H–H distance, so it's mainly another motion, such as a turn, a slide or an approach to the slab.", "top_above_the_reactants_eV": {"covered": {"rev-vdW-DF2": 0.51, "r²SCAN+rVV10": 0.45, "optB88-vdW": 0.6, "RPBE": 0.74, "range": "0.29 eV, 50% of their mean size (0.15 eV without RPBE)"}, "clean": {"rev-vdW-DF2": 0.24, "r²SCAN+rVV10": 0.26, "optB88-vdW": 0.25, "RPBE": 0.25}}, "top_above_the_free_molecule_eV": {"covered": {"rev-vdW-DF2": 0.46, "r²SCAN+rVV10": 0.41, "optB88-vdW": 0.53, "RPBE": 0.75, "range": "0.34 eV, 63% of their mean size (0.12 eV without RPBE)", "signs": "agree"}, "clean": {"rev-vdW-DF2": -0.14, "r²SCAN+rVV10": -0.19, "optB88-vdW": -0.07, "RPBE": 0.09}}, "top_above_the_products_eV": {"covered": {"rev-vdW-DF2": 0.93, "r²SCAN+rVV10": 1.17, "optB88-vdW": 0.81, "RPBE": 0.97, "range": "0.36 eV, 37% of their mean size (0.36 eV without RPBE)"}, "clean": {"rev-vdW-DF2": 0.04, "r²SCAN+rVV10": 0.1, "optB88-vdW": -0.02, "RPBE": -0.05}}, "reaction_energy_eV": {"covered": {"rev-vdW-DF2": -0.41, "r²SCAN+rVV10": -0.72, "optB88-vdW": -0.21, "RPBE": -0.23, "range": "0.51 eV, 130% of their mean size (0.51 eV without RPBE)", "signs": "agree"}, "clean": {"rev-vdW-DF2": 0.2, "r²SCAN+rVV10": 0.16, "optB88-vdW": 0.27, "RPBE": 0.3}}, "rise_of_the_top_from_the_clean_face_eV": {"rev-vdW-DF2": 0.6, "r²SCAN+rVV10": 0.6, "optB88-vdW": 0.6, "RPBE": 0.66, "range": "0.06 eV, 10% of their mean size (0.00 eV without RPBE)", "signs": "agree"}, "rates": {"about": "By transition-state theory, at kT/h over the highest in free energy of the top and the two sides, with no tunnelling, diffusion or count of equivalent paths. Where two fragments meet, a constant is per site, and is to be multiplied by both coverages. The adsorbate's atoms vibrate harmonically on a rigid slab, with imaginary modes and those under 50 cm⁻¹ raised to that, which understates the entropy of what is loosely bound. They leave out the layer's own vibrations and the entropy of its arrangements.", "°C": [200, 300, 400], "forward": {"rev-vdW-DF2_zero_point_change_to_the_top_eV": 0.06, "rev-vdW-DF2_prefactor_over_the_top_at_300_°C_per_s": "8.7e+09", "log10_rate_constant_per_s": {"rev-vdW-DF2": [4.1, 4.9, 5.5], "r²SCAN+rVV10": [4.7, 5.5, 6.0], "optB88-vdW": [3.2, 4.2, 4.9], "RPBE": [1.7, 3.0, 3.8], "range": [3.0, 2.5, 2.2], "range_without_RPBE": [1.5, 1.3, 1.1]}}, "backward": {"rev-vdW-DF2_zero_point_change_to_the_top_eV": 0.01, "rev-vdW-DF2_prefactor_over_the_top_at_300_°C_per_s": "7.0e+12", "log10_rate_constant_per_s": {"rev-vdW-DF2": [2.9, 4.6, 5.9], "r²SCAN+rVV10": [0.3, 2.5, 4.1], "optB88-vdW": [4.1, 5.7, 6.8], "RPBE": [2.4, 4.3, 5.6], "range": [3.8, 3.2, 2.7], "range_without_RPBE": [3.8, 3.2, 2.7]}}, "from_the_gas": {"about": "Of an ideal gas that is trapped at every collision, and then either leaves or takes this step, on 15 sites a nm². It assumes a free way to where the path begins, which may be a ready hole in the layer, so the real chance may be orders of magnitude lower.", "collisions_per_site_and_s_at_10_Pa": [57000.0, 52000.0, 48000.0], "log10_chance_per_collision_if_the_way_in_is_free": {"rev-vdW-DF2": [-7.4, -6.4, -5.8], "r²SCAN+rVV10": [-6.8, -6.0, -5.4], "optB88-vdW": [-8.1, -7.0, -6.3], "RPBE": [-10.4, -9.0, -7.9], "range": [3.6, 3.0, 2.5], "range_without_RPBE": [1.3, 1.0, 0.9]}}}, "in_rev-vdW-DF2": {"apart": {"H2*": "it lies clear of the slab", "H*": "H to 2 Mo"}, "along_the_path": {"before": {"eV_against_the_top_on_the_structures_mesh": -0.47, "parting_H1–H2_Å": 0.84, "bonded": "H to 1 Mo (×2)"}, "top": {"eV_against_the_top_on_the_structures_mesh": 0.0, "parting_H1–H2_Å": 1.57, "bonded": "H to 1 Mo; H to 1 Mo and 1 Si"}, "after": {"eV_against_the_top_on_the_structures_mesh": -0.04, "parting_H1–H2_Å": 1.65, "bonded": "H to 1 Mo and 1 Si (×2)"}}, "at_the_top": {"bonds_to_the_slab_Å": {"H1–Mo(s)": [1.71], "H2–Si(s)": [1.72], "H2–Mo(s)": [1.75]}, "bader_charge_e": -0.66, "bader_charges_e": {"H1": -0.24, "H2": -0.41}, "work_function_eV": {"the_layer_alone": 5.84, "with_it": 5.87}, "wavenumbers_cm-1": "348 528 608 1010 1708 1867", "to_the_nearest_spectators_Å": ["H1–Cl(l) 2.44", "H2–Cl(l) 2.49", "H2–Cl(l) 2.50"], "structure_Å": "H1 0.00 0.00 0.70; H2 -0.77 1.36 0.52; Mo(s) 0.31 0.84 -0.75; Si(s) -1.05 2.99 0.04; Cl(l) -0.18 -2.27 1.58; Cl(l) -2.73 0.39 1.70; Cl(l) -0.57 3.32 2.06"}}, "notes": ["H2* is bound differently on the clean face (H to 1 Mo (×2)), so the two faces' values are of unlike states.", "Where a top lies below the reactants or the products, the barrier is only the rise to the higher of those."], "doubts": ["Some of these results are doubtful; see the notes after them."], "notes_on_the_results": {"doubts": ["On a rigid slab the saddle has no imaginary mode, so its lowest one is left out of the rates."]}, "run_times": ["a search for a fragment's layers with the learned potential PET-MAD (92 atoms): 3,029 s on 16 vCPUs (AMD EPYC).", "anneals by molecular dynamics, and relaxations with a learned potential, and not DFT (84 atoms): 100 s on one shared H100.", "relaxations with a learned potential, and not DFT (84 atoms): 2 s on one shared H100.", "rev-vdW-DF2 relaxation of a slab in our DFT code, 4 runs (84 atoms): 75 to 101 s each on 16 vCPUs (AMD EPYC).", "rev-vdW-DF2 single point on a slab in our DFT code, with a search for lower electronic states, 3 runs (84 to 86 atoms): 25 to 364 s each on 16 vCPUs (AMD EPYC, Intel Xeon).", "a search for a fragment's poses with the learned potential PET-MAD (74 atoms): 199 s on 16 vCPUs (AMD EPYC).", "a search for a step's saddles with the learned potential PET-MAD, 2 runs (74 to 86 atoms): 766 to 962 s each on 16 vCPUs (AMD EPYC, Intel Xeon).", "a search for a fragment's poses among spectators with the learned potential PET-MAD (86 atoms): 482 s on 16 vCPUs (AMD EPYC).", "rev-vdW-DF2 search for a saddle and its ends in our DFT code, with the learned potential PET-MAD choosing the steps (86 atoms): 779 s on 16 vCPUs (AMD EPYC).", "r²SCAN+rVV10 single point on a slab in our DFT code, with a search for lower electronic states, 2 runs (84 to 86 atoms): 113 to 152 s each on 16 vCPUs (AMD EPYC, Intel Xeon).", "optB88-vdW single point on a slab in our DFT code, with a search for lower electronic states, 2 runs (84 to 86 atoms): 46 to 48 s each on 16 vCPUs (AMD EPYC).", "RPBE single point on a slab in our DFT code, with a search for lower electronic states, 2 runs (84 to 86 atoms): 35 to 41 s each on 16 vCPUs (AMD EPYC).", "rev-vdW-DF2 force constants of an adsorbate by finite differences in our DFT code (86 atoms): 146 s on 16 vCPUs (AMD EPYC)."]}